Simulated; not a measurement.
{"formula": "SrCu2O4", "space_group": "I4_1/a", "property": "point defect", "of": {"defect": "interstitial O"}, "method": {"name": "DD-RSH-CAM supercell at one k-point, with the atoms held where r²SCAN left them after a search in PBEsol, and corrected for its size", "program": "VASP 6.6.1, with our DFT code for the band gap and the permittivities, and pydefect 0.10.1 for the correction"}, "notes": ["Charges from 0 to −2 were calculated, in a supercell of 70 atoms whose images lie 9.5 Å apart. There, at one mean-value k-point, away from Γ, VASP relaxed eight defect structures with PBEsol, and then, with r²SCAN, the best at each charge that the defect held. A relaxation stops, often at its first step in the second functional, once it is predicted to gain under 4 meV more in the first or 8 meV in the second, and that gain is counted. One that runs out of steps may have up to 50 meV left. The size correction (after Kumagai and Oba) uses a static permittivity of 9.6 to 14.7 by axis.", "Only its likeliest places were calculated, so a lower one may have been missed. Only the nearest neighbours are listed, so longer bonds may be left out.", "The remaining notes are on the crystal's structure and ground state.", "In our tests on oxides and fluorides of Cu or Ag that is beyond divalent, the gap in r²SCAN was typically 45 to 65% narrower than HSE06's, which may itself be too wide."], "caution": "Some of these results are doubtful; see the notes after them.", "structure": {"origin_choice": 2, "cell": {"a": 5.954, "c": 9.464}, "sites": [["Sr", "4a", 0, 0.25, 0.125], ["Cu", "8d", 0, 0, 0.5], ["O", "16f", 0.1426, 0.0103, 0.3283]], "relaxed_in": "r²SCAN", "starting_structure": "a calculated one, made by putting other elements into a structure from the Materials Project or the Crystallography Open Database and relaxing it with the learned potential PET-OMat"}, "values": {"host_band_gap_eV": 3.09, "stable_charges": [0], "further_charges_may_be_stable": true, "transition_levels": []}, "ground_state": {"method": "r²SCAN", "program": "our DFT code", "energy_above_hull_meV_per_atom": 0, "magnetic_order": "none"}, "notes_on_the_results": {"notes": ["VASP then ran DD-RSH-CAM on one of the defect's structures and on the perfect cell, with the atoms held. Those are the states that were stable in r²SCAN or might become so, and the hybrid hasn't tested any other charge. The valence-band top is the perfect cell's highest level, moved by r²SCAN's step from its k-point to the true top, and the gap of 3.1 eV is DD-RSH-CAM's by our DFT code. DD-RSH-CAM's share of exact exchange falls from 100% at short range to 13% at long range, which is the inverse of the crystal's electronic permittivity, and is half way between at 0.4 Å. In our tests DD-RSH-CAM gives Cu₂O its measured gap, but makes those of CuCl, CuBr and CuI 0.5 to 0.8 eV too wide.", "The defect is neutral at every Fermi level, with no level found in the gap. No positive state was found to be stable in the gap. No negative state was found to be stable in the gap.", "Counting from the valence-band top, the study from r²SCAN's energies, in HSE06's gap of 2.3 eV, has no level in the gap.", "At a charge of 0, it has 1 O at 1.39 Å, and one O atom has moved 0.8 Å away from it.", "At a charge of 0, DD-RSH-CAM leaves a force of 1.0 eV/Å, net of any in the perfect cell, on an atom, so that state might gain up to some tenths of an eV by relaxing.", "No run was made at a positive charge, since the search stops where PBEsol shows no level of the defect's own for more holes, so such a state isn't ruled out."], "on_the_method": {"known_error": "This sort of defect wasn't checked systematically, but donors' levels deeper than 0.1 eV were 0.4 eV from measured ones on average, and anion vacancies' 0.2 eV."}}, "run_times": {"this_property": ["Our DFT code, r²SCAN DFPT permittivity and Born charges with their ground state (14 atoms, 128 k-points, further k-points of its own for the field's response): 12 s on 16 vCPUs (AMD EPYC).", "Our DFT code, RPA@r²SCAN dielectric matrix at one q-point with its ground state (14 atoms, 4 k-points, 700 empty bands, 150 eV screening cutoff): 9 s on 16 vCPUs (AMD EPYC).", "Our DFT code, DD-RSH-CAM single point (14 atoms, 5×5×5 k-mesh): 88 s on 16 vCPUs (Intel Xeon).", "Our DFT code, DD-RSH-CAM's screened stand-in single point with band energies (14 atoms, 5×5×5 k-mesh, bands at 1 k-point): 1.7 min on 16 vCPUs (Intel Xeon).", "Our DFT code, r²SCAN single point (14 atoms, 4×4×4 k-mesh): 5 s on 4 vCPUs (Intel Xeon 6975P-C).", "Our DFT code, HSE06 single point with band energies (14 atoms, 5×5×5 k-mesh, bands at 1 k-point): 53 s on 16 vCPUs (Intel Xeon).", "Our DFT code, r²SCAN single point with band energies (14 atoms, 5×5×5 k-mesh, bands at 4 k-points): 5 s on 4 vCPUs (AMD EPYC).", "Our DFT code, r²SCAN DFPT Γ-point phonons, permittivity and Born charges with their ground state (14 atoms, 128 k-points, further k-points of its own for the field's response): 48 s on 16 vCPUs (Intel Xeon).", "pydefect, finite-size charge corrections, 3 runs: 2 s each on 4 vCPUs (AMD EPYC), summing to 6 s.", "Its runs, timed or not, include those on the perfect crystal, and the semilocal search for the defect's structures."]}}